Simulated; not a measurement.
{"property": "XPS core-level shifts at a defect", "host": "α-quartz SiO₂", "formula": "SiO2", "space_group": "P3_221", "defect": "an interstitial N", "symbol": "N_i(-1)", "charge": -1, "series": ["Core-level shifts of N in α-quartz SiO₂", "Core-level shifts of the host's atoms around an interstitial guest in α-quartz SiO₂"], "method": "Every value is calculated by DFT, and not measured, in the plane-wave PAW program VASP 6.6.1. The cell has 144 sites, on a lattice from r²SCAN in our DFT code, with one mean-value k-point, a cutoff of 410 eV and the PAW files N, O and Si_GW. The start is the lowest state of this charge in an earlier search of many sites, shapes and spins, in r²SCAN and HSE06. Its relaxation is in the meta-GGA r²SCAN, as a closed shell. That state's bonds, charges and core levels are used to choose at most three atoms, within 5.5 Å of the defect. On that structure, r²SCAN, the screened hybrid HSE06 and the GGA PBEsol give each one's binding energy as the difference of two total energies (ΔSCF), without and with a whole core hole. Its electron leaves the cell, the valence electrons relax, and the atoms and the other core electrons are held. The hole has no spin, and there is no spin–orbit coupling. Such an energy holds a constant of the PAW file, so only its shift is given, from a reference in the same supercell. Our own code aligns each cell with the perfect one by its far atoms' core levels, and takes out the potential of a charged defect's images, as Kumagai and Oba's point charges (Phys. Rev. B 89, 195205) in the crystal's calculated static permittivity. Bader charges are from critic2, with the smooth valence density summed in the whole density's basins, so they can differ from all-electron ones. The warm-ups start from neutral atoms' density, which in a charged cell draws a harmless warning from VASP's mixer (BRMIX).", "definitions": "A positive shift is to a higher binding energy. It's that between two peaks of one sample, with one Fermi level, in the limit of few defects. A defect that moves the Fermi level also moves all the peaks together, which isn't counted. A charged defect's own potential is counted, with no screening by free carriers or by a nearby defect of the other sign. The initial-state part is from the Kohn–Sham core level in the ground state, and the screening part is the rest, which is negative where the electrons screen the hole better than at the reference. The final state is the one that an SCF with a closed shell reached, and there are no satellites, widths or intensities. Few atoms lie beside a dilute defect, so a shift doesn't show that its peak could be seen. A small v is a vacancy.", "lab_check": "This method missed its lab check, whose mark was a mean miss of 25%. On 36 shifts of a host's atom with one or two known bonds changed, r²SCAN's mean miss was 0.63 eV, or 56% of the measured shifts' mean size (59% in HSE06 and 52% in PBEsol). Of the 34 that were measured at 0.3 eV or more, it gave 33 the right sign and 1 almost no shift, but it gave the smaller shift of Si–H in silicon the wrong sign. All are lines of O, C, Si, Ge or As, so no metal's line was checked, and none was measured at a lone defect in a bulk crystal. They are of the same bond at a surface, at an interface or in a film, where its strain, screening and charge differ. Our shift was too large in 13 of the 14 where our defect was charged (mostly O–H), and too small in 15 of the 22 where it was neutral. On 6 shifts between two forms of a guest, mostly in heavily doped or implanted samples, r²SCAN's mean miss was 2.55 eV (89%), with every sign right. Most of that miss is from two shifts in SiO₂ between forms of opposite charge, which it made about 2.5 times too large.", "known_error": "In our tests in r²SCAN, a cell about twice as large moved 35 shifts at 16 charged defects by a mean 0.02 eV (1.5% of their mean size) and at most 0.08, and 12 shifts at 6 neutral ones by a mean 0.04 eV (6%) and at most 0.15, at a deep defect in silicon. A cutoff of 600 eV with harder PAW files for the light elements moved 20 shifts by a mean 0.01 eV (0.7%). Like atoms' core levels in the perfect cells differ by up to 0.04 eV, and mostly by under 0.01, so a shift of under 0.1 eV means little. Searching 47 defects again, with three times the random moves, found a state that was over 0.1 eV lower at 5 of their 154 stable charges (3%), all in oxides.", "notes": ["In our tests on a few gas molecules, the frozen core of this PAW file for Si made Si 2p shifts about 10% larger than all-electron ΔSCF's in PySCF with bonds to F or Cl, and about 20% with bonds to O."], "lines": [{"line": "N 1s", "atom": "N1", "which": "the defect's own N", "neighbours_in_r²SCAN": "1 O at 1.46 Å and 2 Si at 1.70 Å", "Bader_charge_in_r²SCAN_e": -1.43, "against": "the line of N_O(-1) in the same crystal", "shift_eV": {"r²SCAN": 3.48, "HSE06": 3.55, "PBEsol": 3.4}, "agreement_between_methods": "The three methods agree on the sign. They span 0.15 eV, or 4% of their mean size.", "parts_in_r²SCAN_eV": {"initial_state": 3.41, "screening": 0.07}, "alignment_and_images_included_in_r²SCAN_eV": 0.07, "reference_sites_in_r²SCAN": [{"neighbours": "2 Si at 1.62 Å", "Bader_charge_e": -2.23}]}, {"line": "O 1s", "atom": "O2", "which": "part of the defect itself, on no site of O's own or sharing one", "neighbours_in_r²SCAN": "1 N at 1.46 Å and 1 Si at 1.83 Å", "Bader_charge_in_r²SCAN_e": -0.92, "against": "the line of O in the perfect crystal", "shift_eV": {"r²SCAN": -2.17, "HSE06": -2.12, "PBEsol": -2.03}, "agreement_between_methods": "The three methods agree on the sign. They span 0.14 eV, or 7% of their mean size.", "parts_in_r²SCAN_eV": {"initial_state": -1.57, "screening": -0.6}, "alignment_and_images_included_in_r²SCAN_eV": -0.67, "reference_sites_in_r²SCAN": [{"neighbours": "2 Si at 1.61 to 1.62 Å", "Bader_charge_e": -1.62}]}, {"line": "Si 2p", "atom": "Si3", "which": "the Si whose bonds the defect changes most, or one of several such, which is on or near a site of its own, 1.7 Å from the nearest part of the defect", "neighbours_in_r²SCAN": "3 O at 1.62 to 1.63 Å and 1 N at 1.70 Å", "Bader_charge_in_r²SCAN_e": 3.19, "against": "the line of Si in the perfect crystal", "shift_eV": {"r²SCAN": -1.35, "HSE06": -1.33, "PBEsol": -1.32}, "agreement_between_methods": "The three methods agree on the sign. They span 0.03 eV, or 2% of their mean size.", "parts_in_r²SCAN_eV": {"initial_state": -1.12, "screening": -0.23}, "alignment_and_images_included_in_r²SCAN_eV": -0.65, "reference_sites_in_r²SCAN": [{"neighbours": "4 O at 1.61 to 1.62 Å", "Bader_charge_e": 3.23}]}], "structure_in_r²SCAN": {"shape": "One N lies 0.32 Å from a 2-fold site of O, with 1 O at 1.46 Å and 2 Si at 1.70 Å. One O lies between the sites, with 1 N at 1.46 Å, 1 Si at 1.83 Å and 1 O at 2.29 Å. Those two atoms are 1.46 Å apart.", "largest_force_eV_per_Å": 0.03, "triplet_above_the_closed_shell_at_this_structure_and_k_point_eV": 4.47, "nearest_and_most_shifted_atoms": {"columns": "atom, x, y and z (Å from the defect's middle), Bader charge (e), and initial-state shift (eV; N 1s, O 1s and Si 2p) from its own site in the perfect crystal, or for one of the defect's own atoms from its reference", "rows": ["N1 -0.250 -0.652 0.211 -1.43 +3.41", "O2 0.250 0.652 -0.211 -0.92 -1.57", "Si3 0.650 -1.154 1.562 +3.19 -1.12", "Si4 -1.859 -0.939 -0.265 +3.19 -1.03", "Si5 1.321 0.991 -1.660 +3.24 -1.11", "O6 0.750 2.536 -1.410 -1.60 -1.50", "O7 0.508 -0.113 -2.578 -1.62 -1.41", "O8 2.666 0.436 -0.854 -1.61 -1.54", "O9 2.185 -1.398 1.090 -1.62 -0.91", "O10 -2.497 0.410 -0.879 -1.62 -0.77", "O11 -0.001 -2.507 2.189 -1.62 -0.64", "O12 -1.922 -2.121 -1.384 -1.62 -0.81", "O13 -2.796 -1.429 0.981 -1.62 -0.68", "O14 -0.357 3.028 1.082 -1.61 -0.91", "O15 0.651 -0.064 2.768 -1.62 -0.85", "Si16 0.607 3.494 -0.137 +3.22 -0.99", "O17 2.306 1.568 -3.019 -1.60 -2.07", "Si18 2.898 2.895 -3.664 +3.22 -1.08"]}, "references": {"N_O(-1)": "One N lies on a 2-fold site of O, with 2 Si at 1.62 Å."}, "primitive_cell_Å": ["4.9192 0.0000 0.0000", "-2.4596 4.2602 0.0000", "0.0000 0.0000 5.4160"], "supercell_matrix": [[-2, 1, 0], [-2, -3, 0], [2, 1, 2]], "nearest_image_Å": 13}, "run_times": ["r²SCAN relaxation in VASP, with core levels and a triplet's single point, 2 runs (144 to 145 atoms): 1,890 to 2,237 s each on 16 vCPUs (AMD EPYC).", "r²SCAN relaxation of the perfect cell in VASP, with core levels and Bader charges (144 atoms): 271 s on 16 vCPUs (Intel Xeon).", "r²SCAN single point in VASP, and its Bader charges in critic2, 3 runs (144 to 145 atoms): 145 to 294 s each on 16 vCPUs (AMD EPYC).", "r²SCAN single points without a core hole and with each, in VASP, from a semilocal warm-up, 4 runs (144 to 145 atoms): 248 to 399 s each on 16 vCPUs (AMD EPYC, Intel Xeon).", "HSE06 single point without a core hole, in VASP, from a semilocal warm-up, 3 runs (144 to 145 atoms): 331 to 624 s each on 16 vCPUs (AMD EPYC, Intel Xeon).", "HSE06 single point with a core hole, in VASP, from a semilocal warm-up, 6 runs (144 to 145 atoms): 411 to 1,044 s each on 16 vCPUs (AMD EPYC, Intel Xeon).", "PBEsol single points without a core hole and with each, in VASP, from a semilocal warm-up, 4 runs (144 to 145 atoms): 152 to 234 s each on 16 vCPUs (AMD EPYC, Intel Xeon).", "PBEsol single point without a core hole, in VASP, from a semilocal warm-up (144 atoms): 74 s on 16 vCPUs (Intel Xeon)."]}